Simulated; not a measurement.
{"formula": "Ti3Al5", "space_group": "P4/mmm", "property": "plasma frequency and Fermi velocity", "method": {"name": "r²SCAN", "program": "The DFT code and BoltzTraP2 26.3.1", "known_error": "In our tests on 28 metals, its plasma frequencies missed the measured ones by 13% in the median and were mostly too high, most of all in the magnets Fe and FeSn, at 1.7 and 2.6 times the measured."}, "notes": ["BoltzTraP2 interpolated the bands from 1391 irreducible k-points. The sums over the Fermi surface are at 300 K, without spin–orbit coupling. The plasma frequency is Drude's, unscreened. All electrons are taken to have one mean free path λ, which isn't calculated. Correlations that make electrons heavier are left out.", "These are the figures of the magnetic order that is given, and can change much with that order."], "caution": "The crystal's structure or ground state is in some doubt; see the notes after the results.", "values": {"plasma_frequency_eV": 2.76, "rms_fermi_velocity_1e5_m_per_s": 2.73, "resistivity_times_mean_free_path_1e-16_ohm_m2": 19.6, "lowest_plasma_frequency_eV": 2.28, "highest_plasma_frequency_eV": 2.97, "resistivity_times_mean_free_path_along_best_axis_1e-16_ohm_m2": 17.3, "resistivity_times_mean_free_path_along_worst_axis_1e-16_ohm_m2": 26.3}, "structure": {"cell": {"a": 3.9, "c": 8.324}, "sites": [["Ti", "1a", 0, 0, 0], ["Ti", "1b", 0, 0, 0.5], ["Ti", "1c", 0.5, 0.5, 0], ["Al", "1d", 0.5, 0.5, 0.5], ["Al", "4i", 0, 0.5, 0.2489]], "relaxed_in": "r²SCAN", "starting_structure": "a calculated one from the Alexandria database"}, "ground_state": {"method": "r²SCAN", "program": "dft", "energy_above_hull_meV_per_atom": 31, "magnetic_order": "antiferromagnetic"}, "notes_on_the_results": {"notes": ["The plasma frequency is 2.97 eV in the ab plane and 2.28 along c, with a root mean square of 2.76. On their own k-mesh, these sums have 0.62 states per eV and atom at the Fermi level.", "The resistivity times λ is 17.3 × 10⁻¹⁶ Ω m² in the ab plane and 26.3 along c, with a harmonic mean of 19.6.", "The remaining notes are on the crystal's structure and ground state.", "Another structure of this formula, one from Alexandria in space group I4/mmm, lies 23 meV per atom below the crystal.", "DFT often gives a metal weak moments that the real one lacks, so this one's may not be real."]}, "run_times": {"this_property": ["r²SCAN single point with band energies, 10 runs (16 atoms, 400 k-points, spin-polarised): from 16 s (bands at 210 k-points) to 69 s (bands at 696 k-points) on 16 vCPUs, summing to 6.7 min.", "BoltzTraP2, band interpolation and Boltzmann transport, 5 runs (16 atoms, 20 bands): from 4 s (38 irreducible k-points) to 18 s (1,391 irreducible k-points) on 4 vCPUs (Intel Xeon), summing to 38 s.", "Together these used 1.8 vCPU-hours."]}}